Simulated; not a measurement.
{"formula": "PtAu2Sn6", "space_group": "P-31m", "property": "Mössbauer parameters", "of": {"nucleus": "119Sn"}, "method": {"name": "r²SCAN", "program": "dft", "known_error": "In our tests its isomer shifts missed 27 measured ones by 0.12 mm/s on average, and its splittings were typically a quarter off, and too large for tin(II)."}, "notes": ["The parameters are for atoms at rest. Velocities are for the γ ray of 23.87 keV. The splitting has the sign of eQVzz, for the excited level's tabulated quadrupole moment Q of −132 mb (Stone, IAEA, INDC(NDS)-0833, 2021).", "The isomer shift is against CaSnO₃ or SnO₂, from the density at the nucleus by a straight line that is fitted to the measured shifts of 27 sites. How well it ranks similar crystals hasn't been tested.", "Spin–orbit coupling is left out, which can move the gradients at and beside Pt, Au and Sn. In our tests it moved some heavy elements' by next to nothing, and Bi's in Bi₂Se₃ by over half.", "The remaining notes are on the crystal's structure and ground state.", "r²SCAN puts grey tin, the reference for Sn, about 0.1 eV per atom too far below white tin, the metal (against the real difference in Mehl et al., arXiv:2010.07168). So a metal's formation energy can be about 0.1 eV too high for each Sn atom, as our fit to measured intermetallics also finds, with a wide scatter. That changes its energy above the hull only where elemental Sn is a competing phase."], "structure": {"cell": {"a": 6.92, "c": 5.477}, "sites": [["Pt", "1a", 0, 0, 0], ["Au", "2d", "1/3", "2/3", 0.5], ["Sn", "6k", 0.3526, 0, 0.2082]], "relaxed_in": "r²SCAN", "starting_structure": "a calculated one from the Alexandria database"}, "values": {"sites": {"Sn": {"isomer_shift_mm_per_s": 2.3, "quadrupole_splitting_mm_per_s": 0.92, "Vzz_1e21_V_per_m2": -10.8, "asymmetry": 0.46, "Vzz_axis": "towards a neighbouring Pt"}}}, "ground_state": {"method": "r²SCAN", "program": "dft", "energy_above_hull_meV_per_atom": 56, "magnetic_order": "none"}, "notes_on_the_results": {"notes": ["By Löwdin's projections, Sn's valence shell holds 1.62 s and 2.52 p electrons, of which the p orbital along the axis of Vzz holds 0.90 electrons, and the two across it 0.81 each on average. These counts move charge from anions to cations, so they compare only between sites with like neighbours, and to about 0.03 electron. In our tests an imbalance of under 0.2 electron followed the gradient poorly. In a few test crystals an s electron was worth about +3.6 mm/s of shift, and a p electron −0.4."]}, "run_times": {"this_property": ["r²SCAN single point with electric field gradients, 2 runs (9 atoms): 13 s (972 k-points) and 21 s (2,160 k-points) on 16 vCPUs (AMD EPYC).", "r²SCAN single point (9 atoms, 576 k-points): 31 s on 4 vCPUs (AMD EPYC).", "Together these used 11 vCPU-minutes."]}}